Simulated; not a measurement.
{"formula": "VWCr", "space_group": "I4mm", "property": "orbital make-up of the electronic states", "method": {"name": "r²SCAN, with Löwdin's projections of the states", "program": "our DFT code", "known_error": "In our tests on 61 crystals, our DFT code and VASP agreed within 0.05 eV on a centre and 1 point on a share nine times in ten, but another choice of orbitals often changes a share by 10 to 60% of itself, and typically moves a centre by 0.1 eV, or by 0.3 for an early metal's d and 0.7 for a metal's p."}, "notes": ["Our DFT code projects the states on free atoms' orbitals, made orthogonal by Löwdin's method, and our own script averages over energy, so counts and shares are approximate.", "A shell's centre is the mean energy of the middle 80% of its filled states, over all its element's atoms, and its marks are the means around their 10% and 90% points. Its count includes its share of the bonds, so a formally empty shell has one too.", "Energies are from the Fermi level, and states are counted down to −17 eV. A shell may have gaps between its marks, so its centre is a mean and needn't be a level. Weight in a distant band can pull a mark far out, and the centre too.", "Densities of states are of both spins, and are converged to about 5%, except beside narrow peaks and in dips. Those at the Fermi level are averaged over about 0.1 eV, so beside a steep edge they take in its tail.", "The rest of the states lies in shells that aren't named, such as most elements' outer s, or in no orbital, as between the atoms. Most metals' empty p shells aren't projected on, so their neighbours' counts and shares take in part of that weight.", "These states are calculated without spin–orbit coupling, which would split W 5d.", "The remaining notes are on the crystal's structure and ground state.", "r²SCAN puts the magnetic metals Cr, Fe and Co too low in energy beside many of their compounds, so one that has been made can seem unstable, most of all where that element is among its competing phases."], "values": {"filled_shells": {"V 3d": {"electrons_per_atom": 3.9, "centre_eV": -1.76, "lower_mark_eV": -3.8, "upper_mark_eV": -0.5}, "W 5d": {"electrons_per_atom": 5.0, "centre_eV": -2.56, "lower_mark_eV": -4.3, "upper_mark_eV": -0.8}, "Cr 3d": {"electrons_per_atom": 5.2, "centre_eV": -1.78, "lower_mark_eV": -3.8, "upper_mark_eV": -0.6}}, "states_at_the_fermi_level_per_eV_per_atom": 0.41, "mean_states_per_eV_per_atom_in_ranges_from_the_fermi_level": {"−1.5 to 0 eV": 1.37, "−0.3 to 0 eV": 0.6, "0 to 0.3 eV": 0.37, "0 to 1.5 eV": 0.66}, "shares_at_the_fermi_level_percent": {"V 3d": 33, "Cr 3d": 26, "W 5d": 19, "the rest": 23}, "states_at_the_fermi_level_per_eV_per_atom_of_its_element": {"V 3d": 0.4, "W 5d": 0.23, "Cr 3d": 0.32}}, "structure": {"cell": {"a": 2.993, "c": 9.007}, "sites": [["V", "2a", 0, 0, 0], ["W", "2a", 0, 0, 0.3229], ["Cr", "2a", 0, 0, 0.6581]], "relaxed_in": "r²SCAN", "starting_structure": "a calculated one from the Alexandria database"}, "ground_state": {"method": "r²SCAN", "program": "our DFT code", "energy_above_hull_meV_per_atom": 73, "magnetic_order": "none"}, "notes_on_the_results": {"notes": ["Within 1.5 eV of the Fermi level the density of states, per eV and atom and averaged over about 0.1 eV, is highest (1.99) at −0.95 eV. It stays above half of that from −2.18 to −0.38 eV, which reaches beyond those 1.5 eV. Within 1.5 eV of the Fermi level it is lowest (0.36) at +0.15 eV."]}, "run_times": {"this_property": ["Our DFT code, r²SCAN single point with density of states (3 atoms, 12×12×12 k-mesh, 23×23×23 k-mesh for the density of states): 37 s on 4 vCPUs (AMD EPYC)."]}}